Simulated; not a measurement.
{"formula": "BaSrPdO3", "space_group": "Imm2", "property": "Pockels effect", "method": {"name": "r²SCAN perturbation theory for χ⁽²⁾, the Raman tensors, the Born charges and the vibrations at Γ, in a clamped cell at 0 K and at low optical frequency", "program": "The DFT code, with our own scripts for combining those by Veithen, Gonze and Ghosez's formula", "known_error": "In our tests on three crystals whose gaps in r²SCAN are under 1.5 eV, CdSe's r was 0.9 times the measured one, GaAs's 1.4 times, and CuCl's had the wrong sign."}, "notes": ["r is in Voigt's notation, with x, y and z along a, b and c. Symmetry gives the entries that aren't listed, and all change sign in the inverted crystal.", "Each largest value is over all polarisations of the light and directions of the field. The field's sense, which isn't given, is the one that makes r positive, and its parts' signs follow that.", "A field E changes the refractive index n by −n³rE/2."], "caution": "The crystal's structure or ground state is in some doubt; see the notes after the results.", "values": {"largest_r_pm_per_V": 5.87, "largest_n3r_pm_per_V": 94.2, "largest_n3r_over_the_permittivity_along_the_field_pm_per_V": 7.0, "of_the_largest_r": {"light_polarised": "along b", "field": "along c", "electrons_part_pm_per_V": 1.49, "ions_part_pm_per_V": 4.39, "clamped_permittivity_along_the_field": 13.4, "vibrations_that_give_most": [{"frequency_cm-1": 319, "part_pm_per_V": 4.22, "kinetic_energy": "92% on O"}, {"frequency_cm-1": 429, "part_pm_per_V": 1.9, "kinetic_energy": "86% on O and 14% on Pd"}, {"frequency_cm-1": 184, "part_pm_per_V": -1.54, "kinetic_energy": "74% on Sr, 13% on Pd and 11% on Ba"}]}, "r_pm_per_V": {"r23": 5.87, "r33": 1.36, "r42": 1.28, "r51": 0.04, "r13": 0.04}, "electrons_parts_pm_per_V": {"r23": 1.49, "r33": 0.17, "r42": 1.76, "r51": -0.33, "r13": -0.4}, "ions_parts_pm_per_V": {"r23": 4.39, "r33": 1.18, "r42": -0.48, "r51": 0.38, "r13": 0.44}, "refractive_indices_for_light_polarised": {"along a": 2.109, "along b": 2.521, "along c": 2.317}}, "structure": {"cell": {"a": 3.7, "b": 4.05, "c": 13.061}, "sites": [["Ba", "2a", 0, 0, 0], ["Sr", "2a", 0, 0, 0.2926], ["Pd", "2a", 0, 0, 0.6457], ["O", "2a", 0, 0, 0.486], ["O", "2a", 0, 0, 0.8016], ["O", "2b", 0, 0.5, 0.6596]], "relaxed_in": "r²SCAN", "starting_structure": "a calculated one, made by putting other elements into a structure from the Materials Project or the Crystallography Open Database and relaxing it with the learned potential PET-OMat"}, "ground_state": {"method": "r²SCAN", "program": "dft", "energy_above_hull_meV_per_atom": 15, "magnetic_order": "none"}, "notes_on_the_results": {"notes": ["The electrons' response keeps r²SCAN's own gap, which is about 0.6 eV on its k-mesh, though a mesh can miss the band edges. The cell is clamped, as above its acoustic resonances, so the part that a piezoelectric strain adds is left out.", "The product n³r is largest for about the same light and field as r.", "The ratio of n³r to the clamped permittivity along the field is largest for about the same light and field as r.", "The remaining notes are on the crystal's structure and ground state.", "In our tests on compounds of Rh, Ir, Pd, Pt or Au with oxygen or a halogen, so narrow a gap in r²SCAN was typically 45 to 65% narrower than HSE06's, which may itself be too wide."]}, "run_times": {"this_property": ["r²SCAN DFPT Raman tensors and χ⁽²⁾ with their ground state (6 atoms, 6×6×6 k-mesh, 13×13×13 k-mesh for the density and further k-points of its own for the field's response): 6.7 min on 16 vCPUs (Intel Xeon).", "r²SCAN DFPT Γ-point phonons, permittivity and Born charges with their ground state (6 atoms, 240 k-points, further k-points of its own for the field's response): 41 s on 16 vCPUs (AMD EPYC).", "Together these used 2.0 vCPU-hours."]}}